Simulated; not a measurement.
{"formula": "BiZnO3", "space_group": "R3", "property": "relaxed structure and formation energy", "method": {"name": "r²SCAN", "program": "dft", "known_error": "On oxides and halides in our tests, it missed measured formation enthalpies by 0.07 eV per atom and volumes by 1% on average. Its competing phases and elements may have used any of our builds. Put on one zero, their energies agreed within 0.13 meV per atom in nine of ten, but about one magnetic run in fifty ended in another state."}, "notes": ["A learned potential took the relaxation's first steps, and DFT finished it. No distortion of lower symmetry was looked for, except any that an order of spins or orbitals brings, so the crystal may be unstable against one.", "The values with spin–orbit coupling rest on a further run, with no atom moved. All the others leave it out. In our tests on four compounds of Pb, formation energies lay 0.12 eV per atom below measured enthalpies on average without the coupling, and 0.03 below with it.", "The hull is built from a list of measured and predicted phases of these elements, in the same method. Most of those were relaxed by a learned potential and then loosely by DFT, which in a few left the potential's cell as it was.", "Without spin–orbit coupling, which lowers free atoms of Tl, Pb, Bi and Po, the cohesive energy is too high.", "A label such as Bi1 counts that element's sites, in the structure's order.", "The formation energy is relative to rhombohedral Bi, hcp Zn and O₂ molecules.", "The gap of an oxide of Zn, Cd, In or tetravalent Sn in r²SCAN is often half the real one."], "structure": {"cell": {"a": 5.568, "c": 14.167}, "sites": [["Bi", "3a", 0, 0, 0], ["Bi", "3a", 0, 0, 0.2759], ["Zn", "3a", 0, 0, 0.4895], ["Zn", "3a", 0, 0, 0.771], ["O", "9b", 0.0138, 0.3126, 0.8756], ["O", "9b", 0.0292, 0.6181, 0.0458]], "relaxed_in": "r²SCAN", "before_relaxation": {"source": "a calculated one from the Alexandria database", "space_group": "R3", "cell": {"a": 5.651, "c": 14.453}, "sites": [["Bi", "3a", 0, 0, 0], ["Bi", "3a", 0, 0, 0.2803], ["Zn", "3a", 0, 0, 0.4927], ["Zn", "3a", 0, 0, 0.7735], ["O", "9b", 0.0109, 0.3104, 0.8799], ["O", "9b", 0.0307, 0.6246, 0.0511]]}}, "values": {"formation_energy_eV_per_atom": -1.199, "energy_above_hull_meV_per_atom": 116, "cohesive_energy_eV_per_atom": 3.65, "band_gap_eV": 0.82, "gap_is_direct": false, "least_direct_gap_eV": 1.46, "density_g_per_cm3": 8.44, "volume_Å3_per_atom": 12.68, "magnetic_order": "none", "formation_energy_with_spin_orbit_eV_per_atom": -1.104, "band_gap_with_spin_orbit_eV": 0.81, "least_direct_gap_with_spin_orbit_eV": 1.45, "dimensions_of_bonding": 3, "is_polar": true, "nearest_neighbours_Å": {"Zn–O": 2.02, "Bi–O": 2.11}, "neighbours": {"Bi1": "6 O (3 at 2.31 and 3 at 2.45 Å) [BiO₆ octahedron, angles 74 to 112°]", "Bi2": "6 O (3 at 2.11 and 3 at 2.15 Å) [BiO₆ octahedron, angles 79 to 101°]", "Zn1": "6 O (3 at 2.13 and 3 at 2.22 Å) [ZnO₆ octahedron, angles 76 to 108°]", "Zn2": "6 O (3 at 2.02 and 3 at 2.26 Å) [ZnO₆ octahedron, uneven bonds, angles 80 to 104°]", "O1": "2 Bi at 2.11 and 2.45 Å and 2 Zn at 2.13 and 2.26 Å", "O2": "2 Zn at 2.02 and 2.22 Å and 2 Bi at 2.15 and 2.31 Å"}, "shortest_distances_of_other_pairs_Å": {"Bi–Zn": 3.03, "Zn–Zn": 3.3, "Bi–Bi": 3.32}, "lowest_mixture_of_other_formulas": [{"formula": "BiO2", "space_group": "C2/c", "share_of_atoms": 0.6, "formation_energy_eV_per_atom": -1.1, "structure_is_from": "the Materials Project"}, {"formula": "ZnO", "space_group": "P6_3mc", "share_of_atoms": 0.4, "formation_energy_eV_per_atom": -1.636, "structure_is_from": "the Materials Project"}], "energy_above_that_mixture_meV_per_atom": 116}, "notes_on_the_results": {"notes": ["Through its 6 O, each Bi shares a face with 1 Zn, edges with 3 Bi, and corners with 9 Zn. Through its 6 O, each Zn shares a face with 1 Bi, edges with 3 Zn, and corners with 9 Bi.", "Another structure of this formula, one from the Materials Project in space group P2_1/c, lies 21 meV per atom below the crystal. That structure has a formation energy of −1.219 eV per atom and 12.8 Å³ per atom, and is listed with 20 atoms in its primitive cell. On its own mesh of k-points, that structure's gap is 1.5 eV in r²SCAN.", "The relaxed crystal is itself among the listed phases, one built by analogy with a form of BiCdO₃.", "No moments survive from a start with parallel spins.", "The band gap is indirect, from a point near k = (0.27, −0.17, 1.48) to Γ. The least direct gap lies at a point near k = (0.31, −0.09, 0.17). Here k is in the reciprocal axes of the conventional cell."]}, "run_times": {"relaxation_and_ground_state": ["The learned potential PET-MAD, first guess at the structure, which DFT may not use (10 atoms): 12 s on 4 vCPUs (AMD EPYC).", "r²SCAN single point, 4 runs (10 atoms): from 6 s (98 k-points) to 16 s (400 k-points) on 4 vCPUs (AMD EPYC), summing to 41 s.", "r²SCAN relaxation (10 atoms, 162 k-points, 8 steps): 9 s on 16 vCPUs (AMD EPYC).", "r²SCAN single point with band energies (10 atoms, 6×6×6 k-mesh, bands at 173 k-points): 9 s on 16 vCPUs (AMD EPYC).", "r²SCAN single point with band energies, 2 runs (10 atoms, 6×6×6 k-mesh): 12 s (bands at 30 k-points) and 16 s (bands at 33 k-points) on 4 vCPUs (AMD EPYC).", "r²SCAN+SOC single point with band energies (10 atoms, 98 k-points, bands at 12 k-points): 9 s on 16 vCPUs (AMD EPYC).", "Together these used 13 vCPU-minutes."]}}